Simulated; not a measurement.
{"formula": "RbP3O8", "space_group": "P-3", "property": "electric field gradients and quadrupole couplings", "method": {"name": "r²SCAN", "program": "dft", "known_error": "In our tests on 74 crystals, 83 quadrupole couplings of various elements lay typically 10% from the measured ones, and within 25% four times in five, though small ones can be far off."}, "notes": ["The gradients are for atoms at rest. Vzz is the tensor's principal value of largest size. A coupling is the size of eQVzz/h, for the isotope's tabulated quadrupole moment Q (Stone, IAEA, INDC(NDS)-0833, 2021). A site's number counts its element's sites in the structure's order.", "The remaining notes are on the crystal's structure and ground state.", "The gap in r²SCAN is typically 20 to 30% too narrow, by our tests."], "values": {"sites": {"Rb": {"Vzz_1e21_V_per_m2": 4.11, "asymmetry": 0.0, "Vzz_axis": "along c", "isotope": "87Rb", "quadrupole_coupling_size_MHz": 13.3, "highest_NQR_line_MHz": 6.63}, "P1": {"Vzz_1e21_V_per_m2": 0.3, "asymmetry": 0.0}, "P2": {"Vzz_1e21_V_per_m2": -6.08, "asymmetry": 0.0}, "O1": {"Vzz_1e21_V_per_m2": 7.63, "asymmetry": 0.0, "isotope": "17O", "quadrupole_coupling_size_MHz": 4.72, "highest_NQR_line_MHz": 1.42}, "O2": {"Vzz_1e21_V_per_m2": 15.1, "asymmetry": 0.37, "isotope": "17O", "quadrupole_coupling_size_MHz": 9.34, "highest_NQR_line_MHz": 2.73}}}, "structure": {"cell": {"a": 4.534, "c": 8.762}, "sites": [["Rb", "1a", 0, 0, 0], ["P", "1b", 0, 0, 0.5], ["P", "2d", "1/3", "2/3", 0.3222], ["O", "2d", "1/3", "2/3", 0.1536], ["O", "6g", 0.0449, 0.3216, 0.3866]], "relaxed_in": "r²SCAN", "starting_structure": "a calculated one from the Open Quantum Materials Database"}, "ground_state": {"method": "r²SCAN", "program": "dft", "energy_above_hull_meV_per_atom": 0, "magnetic_order": "none"}, "run_times": {"this_property": ["r²SCAN single point with electric field gradients (12 atoms, 294 k-points): 6 s on 4 vCPUs (AMD EPYC)."]}}